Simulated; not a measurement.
{"formula": "NbN", "space_group": "P-6m2", "property": "orbital make-up of the electronic states", "method": {"name": "r²SCAN, with Löwdin's projections of the states", "program": "our DFT code", "known_error": "In our tests on 61 crystals, our DFT code and VASP agreed within 0.05 eV on a centre and 1 point on a share nine times in ten, but another choice of orbitals often changes a share by 10 to 60% of itself, and typically moves a centre by 0.1 eV, or by 0.3 for an early metal's d and 0.7 for a metal's p."}, "notes": ["Our DFT code projects the states on free atoms' orbitals, made orthogonal by Löwdin's method, and our own script averages over energy, so counts and shares are approximate.", "A shell's centre is the mean energy of the middle 80% of its filled states, over all its element's atoms, and its marks are the means around their 10% and 90% points. Its count includes its share of the bonds, so a formally empty shell has one too.", "What a shell has below the lowest energy that is counted, as in the 2s bands of N, O and F, is left out, so its count can be short.", "Energies are from the Fermi level, and states are counted down to −12 eV. A shell may have gaps between its marks, so its centre is a mean and needn't be a level. Weight in a distant band can pull a mark far out, and the centre too.", "Densities of states are of both spins, and are converged to about 5%, except beside narrow peaks and in dips. Those at the Fermi level are averaged over about 0.1 eV, so beside a steep edge they take in its tail.", "The rest of the states lies in shells that aren't named, such as most elements' outer s, or in no orbital, as between the atoms. Most metals' empty p shells aren't projected on, so their neighbours' counts and shares take in part of that weight.", "The remaining notes are on the crystal's structure and ground state.", "A real form can lie above another if it is made at high pressure or temperature. DFT can also misrank two forms, as r²SCAN puts rutile above anatase, and hcp Co above bcc."], "structure": {"cell": {"a": 2.953, "c": 2.877}, "sites": [["Nb", "1a", 0, 0, 0], ["N", "1d", "1/3", "2/3", 0.5]], "relaxed_in": "r²SCAN", "starting_structure": "a calculated one from the Materials Project"}, "values": {"filled_shells": {"Nb 4d": {"electrons_per_atom": 3.5, "centre_eV": -3.49, "lower_mark_eV": -6.8, "upper_mark_eV": -0.8}, "N 2p": {"electrons_per_atom": 4.1, "centre_eV": -5.07, "lower_mark_eV": -7.0, "upper_mark_eV": -3.3}}, "states_at_the_fermi_level_per_eV_per_atom": 0.083, "mean_states_per_eV_per_atom_in_ranges_from_the_fermi_level": {"−1.5 to 0 eV": 0.43, "−0.3 to 0 eV": 0.12, "0 to 0.3 eV": 0.055, "0 to 1.5 eV": 0.15}, "shares_at_the_fermi_level_percent": {"Nb 4d": 75, "N 2p": 18, "the rest": 7}, "states_at_the_fermi_level_per_eV_per_atom_of_its_element": {"Nb 4d": 0.12, "N 2p": 0.03}}, "ground_state": {"method": "r²SCAN", "program": "our DFT code", "energy_above_hull_meV_per_atom": 6, "magnetic_order": "none"}, "notes_on_the_results": {"notes": ["Within 1.5 eV of the Fermi level the density of states, per eV and atom and averaged over about 0.1 eV, is highest (0.78) at −1.30 eV. It stays above half of that from −1.53 to −0.48 eV. Within 1.5 eV of the Fermi level it is lowest (0.050) at +0.20 eV.", "The remaining notes are on the crystal's structure and ground state.", "The crystal lies 6 meV per atom above another structure of this formula, one built by analogy with a form of TaN, in space group P-62m."]}, "run_times": {"this_property": ["Our DFT code, r²SCAN single point with density of states (2 atoms, 2,352 k-points, 15,548-point k-mesh for the density of states): 16 s on 4 vCPUs (AMD EPYC)."]}}